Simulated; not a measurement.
{"formula": "AgV4S8", "space_group": "C2/m", "property": "relaxed structure and formation energy", "method": {"name": "r²SCAN", "program": "dft", "known_error": "On magnetic metals in our tests, it missed measured formation enthalpies by 0.08 eV per atom and volumes by 2% on average. Its competing phases and elements may have used any of our builds. Put on one zero, their energies agreed within 0.13 meV per atom in nine of ten, but about one magnetic run in fifty ended in another state."}, "notes": ["A learned potential took the relaxation's first steps, and DFT finished it. No distortion of lower symmetry was looked for, except any that an order of spins or orbitals brings, so the crystal may be unstable against one.", "The hull is built from a list of measured and predicted phases of these elements, in the same method. Most of those were relaxed by a learned potential and then loosely by DFT, which in a few left the potential's cell as it was.", "In our tests the cohesive energies of 22 transition metals missed by 0.4 eV per atom on average, and a compound carries its elements' errors in proportion.", "The states at the Fermi level are averaged over about 0.1 eV.", "A label such as V1 counts that element's sites, in the structure's order.", "Through its 6 S, Ag shares faces with 2 V, and corners with 12 V. Through its 6 S, V1 shares edges with 6 V, and corners with 4 Ag. Through its 6 S, V2 shares a face with 1 Ag, edges with 6 V, and corners with 2 Ag.", "The formation energy is relative to fcc Ag, bcc V and orthorhombic S₈.", "Without a U, r²SCAN can turn an insulating sulfide or selenide with moments into a metal, as r²SCAN did GaV₄S₈ in our tests, though most such metals had no gap in HSE06 either.", "r²SCAN can give a metal moments that are too large, or that the real one lacks, and can choose the wrong order."], "caution": "Some of these results are doubtful; see the notes after them.", "values": {"formation_energy_eV_per_atom": -0.974, "energy_above_hull_meV_per_atom": 12, "cohesive_energy_eV_per_atom": 4.45, "band_gap_eV": 0.0, "states_at_fermi_level_per_eV_per_atom": 0.15, "unenhanced_sommerfeld_coefficient_mJ_per_K2_per_mol_of_atoms": 0.34, "density_g_per_cm3": 3.82, "volume_Å3_per_atom": 18.97, "magnetic_order": "antiferromagnetic", "kind_of_order_is_decided_in_this_method": false, "net_moment_μB_per_formula_unit": 0.0, "dimensions_of_bonding": 3, "is_polar": false, "nearest_neighbours_Å": {"V–S": 2.3, "Ag–S": 2.57}, "neighbours": {"Ag": "6 S (2 at 2.57 and 4 at 2.75 Å) and 2 V at 3.10 Å [AgS₆ octahedron, angles 78 to 102°]", "V1": "6 S (2 at 2.32, 2 at 2.38 and 2 at 2.45 Å) and 3 V (1 at 2.99 and 2 at 3.07 Å) [VS₆ octahedron, angles 79 to 100°]", "V2": "6 S at 2.30 to 2.50 Å, 2 V at 3.07 Å and 1 Ag at 3.10 Å [VS₆ octahedron, angles 81 to 98°]", "S1": "3 V (1 at 2.43 and 2 at 2.45 Å) and 1 Ag at 2.57 Å", "S2": "3 V (2 at 2.32 and 1 at 2.35 Å)", "S3": "3 V (1 at 2.30, 1 at 2.38 and 1 at 2.50 Å) and 1 Ag at 2.75 Å"}, "lowest_mixture_of_other_formulas": [{"formula": "V5S8", "space_group": "C2/m", "share_of_atoms": 0.667, "formation_energy_eV_per_atom": -1.2, "structure_is_from": "the Materials Project"}, {"formula": "Ag3VS4", "space_group": "Pmn2_1", "share_of_atoms": 0.205, "formation_energy_eV_per_atom": -0.497, "structure_is_from": "our own calculations"}, {"formula": "VS4", "space_group": "C2/c", "share_of_atoms": 0.128, "formation_energy_eV_per_atom": -0.657, "structure_is_from": "the Materials Project"}], "energy_above_that_mixture_meV_per_atom": 12}, "structure": {"cell": {"a": 11.616, "b": 6.757, "c": 8.26, "beta": 130.46}, "sites": [["Ag", "2a", 0, 0, 0], ["V", "4h", 0, 0.2785, 0.5], ["V", "4i", 0.2637, 0, 0.4885], ["S", "4i", 0.0044, 0, 0.6932], ["S", "4i", 0.4707, 0, 0.2606], ["S", "8j", 0.2327, 0.2563, 0.2804]], "relaxed_in": "r²SCAN", "before_relaxation": {"source": "a calculated one from the Alexandria database", "space_group": "C2/m", "cell": {"a": 11.087, "b": 6.405, "c": 8.797, "beta": 128.6}, "sites": [["Ag", "2a", 0, 0, 0], ["V", "4h", 0, 0.2551, 0.5], ["V", "4i", 0.2545, 0, 0.5055], ["S", "4i", 0.021, 0, 0.7098], ["S", "4i", 0.4756, 0, 0.2832], ["S", "8j", 0.2278, 0.2501, 0.2859]]}}, "notes_on_the_results": {"notes": ["Another structure of this formula, one built by analogy with a form of AgTa₄S₈, in space group Pm, lies 15 meV per atom above the crystal.", "The magnetic order is undecided, since the lowest states are too close to rank with confidence."]}, "run_times": {"relaxation_and_ground_state": ["The learned potential PET-OMat, first guess at the structure, which DFT may not use (13 atoms): 7 s on 4 vCPUs (Intel Xeon).", "r²SCAN single point, 27 runs: from 16 s (13 atoms, 45 k-points, spin-polarised) to 9.9 min (26 atoms, 90 k-points, spin-polarised, light settings) on 4 vCPUs, summing to 56 min.", "r²SCAN single point, 5 runs (spin-polarised): from 13 s (26 atoms, 96 k-points, light settings) to 22 s (13 atoms, 360 k-points) on 16 vCPUs, summing to 92 s.", "r²SCAN relaxation, 2 runs (13 atoms, 180 k-points, spin-polarised): 3 s (2 steps) and 6 s (11 steps) on one H100 GPU.", "r²SCAN single point, 2 runs (spin-polarised, light settings): 2.1 min (26 atoms, 96 k-points) and 6.3 min (13 atoms, 180 k-points) on 4 vCPUs (Intel Xeon).", "r²SCAN single point with band energies (26 atoms, 180 k-points, bands at 144 k-points, spin-polarised): 1.9 min on 16 vCPUs (AMD EPYC).", "Together these used 5.2 vCPU-hours and 9 s of an H100."]}}